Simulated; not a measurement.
{"formula": "TaSe2", "space_group": "P6_3/mmc", "property": "altermagnetism and spin splitting", "method": {"name": "r²SCAN+rVV10", "program": "dft", "known_error": "Its classing of a given order agreed with a second analysis for all 137 antiferromagnets in our tests, so it is as sure as the calculated order and structure."}, "notes": ["These values belong to the calculated collinear order, which may well not be the real one, and another order would have others.", "The values leave out spin–orbit coupling.", "The remaining notes are on the crystal's structure and ground state.", "The ground state's band edges weren't searched for again with spin–orbit coupling, so its gap with that may be too wide. The ground state's two gaps alone don't show whether spin–orbit coupling has inverted the bands.", "The magnetic orders were compared without spin–orbit coupling, which is strong on Ta, and can change which is lowest.", "r²SCAN+rVV10 can choose the wrong magnetic order, or give one to a crystal that really has none."], "caution": "The crystal's structure or ground state is in some doubt; see the notes after the results.", "values": {"is_altermagnet": false, "largest_spin_moment_within_a_sphere_μB": 0.4}, "structure": {"cell": {"a": 3.45, "c": 13.07}, "sites": [["Ta", "2c", "1/3", "2/3", 0.25], ["Se", "4f", "1/3", "2/3", 0.6224]], "relaxed_in": "r²SCAN+rVV10", "starting_structure": "a calculated one from the Materials Project"}, "ground_state": {"method": "r²SCAN+rVV10", "program": "dft", "energy_above_hull_meV_per_atom": 0, "magnetic_order": "antiferromagnetic"}, "notes_on_the_results": {"notes": ["In the calculated order, spins are parallel out to 3.45 Å, and opposed in all of the Ta–Ta pairs at 5.98 Å and in all at 6.83 Å. The real crystal's pattern can be another.", "It isn't an altermagnet, since a translation takes one spin's atoms to the other's, which makes the two spins' bands the same at every k-point. None of the orders that were searched is one.", "The remaining notes are on the crystal's structure and ground state.", "In its magnetic order, a distortion shifts atoms by up to 0.02 Å, which is averaged out in the structure that is given.", "Calculated moments can open a gap as narrow as this crystal's in one that is really a metal, as r²SCAN's do in TaSe₂, though a real gap may also be wider."]}}